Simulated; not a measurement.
{"step": "WOCl4* + H* → WOCl3* + HCl*", "face": "tetragonal WSi₂(112)", "about": "Part of a network of reactions for the thermal atomic layer deposition of WSi2 on itself. The slab was cut from the crystal at rev-vdW-DF2's lattice (a = 3.226, c = 7.858 Å), and is 8.4 Å thick, with its lowest 57% of atoms held and Si outermost. In rev-vdW-DF2 it had the lowest surface energy of 19 endings of 9 low-index faces that aren't polar, each in its smallest cell, at chemical potentials midway between those of the film's equilibria with its two neighbouring solids. In rev-vdW-DF2's tests of this slab with Cl, CO and an adatom, a finer k-mesh than the energies' moved an energy of adsorption by up to 0.005 eV (0.3%), a wider cell (where the site was the same) by 0.04 eV (2.4%), and more held layers by 0.09 eV (5.5%), where the percentages are of those energies' mean size. Its outer atoms shift off their symmetric places, in patterns that lie within 0.02 eV a cell of one another. The film is taken to be this form of the crystal, though it may grow in another, or be amorphous.", "method": "Plane-wave PAW DFT in our DFT code. rev-vdW-DF2 made the structures and vibrations, from starts that learned potentials proposed, and r²SCAN+rVV10, optB88-vdW and RPBE are single points on those structures. optB88-vdW is close kin to rev-vdW-DF2, so their agreement shows little, and RPBE has no dispersion, so it binds large fragments too weakly. A star marks what is adsorbed. Each fragment is alone in its cell on a clean face, where a film that grows is crowded and rough. Energies are electronic, with no zero-point energy unless they say so. The slab is W24Si60, with its lowest 48 atoms held, in a cell of 1.24 nm² by 27.5 Å, with a dipole correction. Its k-mesh is 2×2 shifted for structures and 3×3 for energies, which are extrapolated from a Gaussian smearing of 0.2 eV. Each energy had a search for lower electronic states. rev-vdW-DF2's also tested for a magnet, and the other methods have spin only where it found one. Wavenumbers are with the slab held still, so by the reduced mass the stretch of a bond to one of its atoms is too low, by up to about half where that atom is much the lighter. Reactants and products are each at their lowest found, and apart, from runs that aren't among those timed here. For a metal complex that any cycle doses, a whole silane, H2, O2, O3 and N2O, that is only among the forms in which it lands from the gas. Atoms count as bonded within 1.22 times the sum of their covalent radii plus 0.1 Å, and hollows of different stacking aren't told apart.", "search": "The learned potential PET-MAD began 36 scans and 80 guesses with the bonds half made, and refined the lowest. Another learned potential climbed from 32 copies of the lowest tops. A second search began from a low pose of WOCl4* that DFT had relaxed. DFT tried 4 of the lowest paths, and a lower one may exist. Moves between sites and conformers are taken to be faster than the step. One calculator jumped between all these structures, which is the likely cause of any warning on its trajectory's energy.", "known_errors": ["Against 15 barriers of small molecules on Ru, Rh, Ir and NiAl, derived from measurements (three are those of functionals that match molecular beams, one of them RPBE), the mean absolute error was 0.41 eV (46% of the mean size) in rev-vdW-DF2, 0.50 (55%) in r²SCAN+rVV10, 0.35 (39%) in optB88-vdW and 0.16 (18%) in RPBE. On average rev-vdW-DF2 put the 7 from the gas 0.56 eV (77%) too low, the 5 splittings on the surface 0.29 eV (31%) too low and the 3 recombinations 0.28 eV (22%) too high. In rev-vdW-DF2, 29 differences between them of over 0.2 eV (0.87 on average) were 58% off, and 86% had the right sign. So rev-vdW-DF2 missed our pass mark (0.2 eV and 25%, with differences under 50% off and 85% right in sign). RPBE met it. Trends between faces are barely tested. No measured case had a halogen, a precursor or a large ligand, or was on Mo or a silicide.", "In all 26 whole reactions that were checked against tabulated enthalpies (of metal halides, carbonyls and RuO₄), all four methods put the way from the gaseous precursor to the film too far uphill, by a mean 1.6 to 1.9 eV a molecule (47% to 57% of the mean size). Their spread doesn't show this error, and how it's shared among the steps is unknown.", "A random 162 steps were searched again on PET-MAD alone, about three times as hard and from another seed. In rev-vdW-DF2 its top was over 0.1 eV lower (about 14% of a typical barrier) in 24, and that much higher in 11. Only 10 of the lower ones were converged saddles that lead to the products, and those were at most 0.5 eV lower.", "As a test of the program alone, VASP made r²SCAN+rVV10 single points on the same structures for 1099 steps of smaller fragments without spin. Its barriers differed from our DFT code's by a mean 0.004 eV (0.6% of their mean size), and by at most 0.03."], "outcome": "The top is a saddle that was converged on DFT's forces, with a negative curvature along its mode. DFT relaxations from its two sides gave the structures before and after it. Those could stop at 0.05 eV/Å, so either may be a shelf and no true minimum. It's the highest point of a path of several stages, not all of which DFT followed.", "top_above_the_reactants_eV": {"r²SCAN+rVV10": 2.13, "optB88-vdW": 2.01, "RPBE": 1.99}, "reaction_energy_eV": {"rev-vdW-DF2": 0.65, "r²SCAN+rVV10": 0.67, "optB88-vdW": 0.78, "RPBE": 0.78, "range": "0.13 eV, 18% of their mean size (0.13 eV without RPBE)", "signs": "agree"}, "rates": {"about": "By transition-state theory, at kT/h over the highest in free energy of the top and the two sides, with no tunnelling, diffusion or count of equivalent paths. Where two fragments meet, a constant is per site, and is to be multiplied by both coverages. The adsorbate's atoms vibrate harmonically on a rigid slab, with imaginary modes and those under 50 cm⁻¹ raised to that, which understates the entropy of what is loosely bound.", "°C": [200, 300, 400], "forward": {"rev-vdW-DF2_zero_point_change_to_the_top_eV": -0.03, "rev-vdW-DF2_prefactor_over_the_top_at_300_°C_per_s": "1.2e+13", "log10_rate_constant_per_s": {"rev-vdW-DF2": [-8.0, -4.3, -1.7], "r²SCAN+rVV10": [-9.4, -5.5, -2.7], "optB88-vdW": [-8.1, -4.4, -1.8], "RPBE": [-7.9, -4.2, -1.6], "range": [1.5, 1.3, 1.1], "range_without_RPBE": [1.4, 1.2, 1.0]}}, "backward": {"rev-vdW-DF2_zero_point_change_to_the_top_eV": -0.01, "rev-vdW-DF2_prefactor_over_the_top_at_300_°C_per_s": "1.6e+12", "log10_rate_constant_per_s": {"rev-vdW-DF2": [-2.1, 0.4, 2.1], "r²SCAN+rVV10": [-3.4, -0.7, 1.2], "optB88-vdW": [-0.8, 1.5, 3.0], "RPBE": [-0.6, 1.6, 3.2], "range": [2.8, 2.3, 2.0], "range_without_RPBE": [2.6, 2.2, 1.8]}}}, "in_rev-vdW-DF2": {"apart": {"WOCl4*": "W to 1 Si and 1 W; Cl to 1 Si; O to 1 Si", "H*": "H to 1 Si", "WOCl3*": "W to 5 Si and 2 W; Cl to 1 Si (×2); O to 1 Si and 1 W", "HCl*": "no bond to the slab"}, "along_the_path": {"before": {"eV_against_the_top_on_the_structures_mesh": -0.01, "parting_W1–Cl2_Å": 2.72, "forming_Cl2–H7_Å": 1.37, "bonded": "W to 1 Si; O to 1 Si"}, "top": {"eV_against_the_top_on_the_structures_mesh": 0.0, "parting_W1–Cl2_Å": 3.0, "forming_Cl2–H7_Å": 1.34, "bonded": "W to 1 Si; O to 1 Si"}, "after": {"eV_against_the_top_on_the_structures_mesh": -0.14, "parting_W1–Cl2_Å": 5.88, "forming_Cl2–H7_Å": 1.31, "bonded": "W to 2 Si and 1 W; O to 1 Si"}}, "at_the_top": {"bonds_to_the_slab_Å": {"W1–Si(s)": [2.5], "O6–Si(s)": [1.75]}, "own_bonds_Å": {"W1–Cl3": 2.33, "W1–Cl4": 2.35, "W1–Cl5": 2.33, "W1–O6": 1.84, "Cl2–H7": 1.34}, "bader_charge_e": -0.93, "bader_charges_e": {"W1": 1.83, "Cl2": -0.3, "Cl3": -0.48, "Cl4": -0.54, "Cl5": -0.47, "O6": -1.24, "H7": 0.27}, "work_function_eV": {"clean": 4.63, "with_it": 5.37}, "largest_move_of_a_slab_atom_Å": 0.52, "wavenumbers_cm-1": "39i 33 57 60 69 89 92 110 124 136 163 183 264 305 327 348 401 433 453 686 2191", "structure_Å": "W1 0.00 0.00 2.12; Cl2 1.09 2.77 2.56; Cl3 -0.51 -2.22 2.59; Cl4 -1.92 1.32 2.37; Cl5 0.35 0.16 4.41; O6 1.72 -0.25 1.52; H7 0.39 3.39 1.60; Si(s) -1.24 -0.66 0.04; Si(s) 2.34 0.03 -0.10"}}, "doubts": ["Some of these results are doubtful; see the notes after them."], "notes_on_the_results": {"doubts": ["WOCl3* moves an atom of the slab by 1.48 Å, so it doesn't simply lie on the face as that was cut."]}, "run_times": ["a search for a fragment's poses with the learned potential PET-MAD (90 atoms): 871 s on 16 vCPUs (AMD EPYC).", "a search for a step's saddles with the learned potential PET-MAD, 2 runs (91 atoms): 4,874 to 5,315 s each on 16 vCPUs (AMD EPYC, Intel Xeon).", "rev-vdW-DF2 search for a saddle and its ends in our DFT code, with the learned potential PET-MAD choosing the steps, 2 runs (91 atoms): 3,358 to 8,402 s each on 16 vCPUs (AMD EPYC, Intel Xeon).", "rev-vdW-DF2 relaxation of a slab in our DFT code (84 atoms): 26 s on 16 vCPUs (AMD EPYC).", "rev-vdW-DF2 single point on a slab in our DFT code, with a search for lower electronic states, 3 runs (84 to 91 atoms): 15 to 350 s each on 16 vCPUs (AMD EPYC).", "r²SCAN+rVV10 single point on a slab in our DFT code, with a search for lower electronic states, 2 runs (84 to 91 atoms): 90 to 154 s each on 16 vCPUs (AMD EPYC).", "optB88-vdW single point on a slab in our DFT code, with a search for lower electronic states, 2 runs (84 to 91 atoms): 30 to 43 s each on 16 vCPUs (AMD EPYC).", "RPBE single point on a slab in our DFT code, with a search for lower electronic states, 2 runs (84 to 91 atoms): 39 to 50 s each on 16 vCPUs (Intel Xeon).", "searches for saddles and their ends with a learned potential, and not DFT (91 atoms): 8 s on one shared H100.", "rev-vdW-DF2 force constants of an adsorbate by finite differences in our DFT code, 2 runs (91 atoms): 371 to 1,016 s each on 16 vCPUs (Intel Xeon)."]}